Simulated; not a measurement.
{"formula": "C14H13N3O6", "space_group": "P2_1", "property": "electric field gradients and quadrupole couplings", "method": {"name": "r²SCAN+rVV10", "program": "dft", "known_error": "In our tests on 74 crystals, 83 quadrupole couplings of various elements lay typically 10% from the measured ones, and within 25% four times in five, though small ones can be far off."}, "notes": ["The gradients are for atoms at rest. Vzz is the tensor's principal value of largest size. A coupling is the size of eQVzz/h, for the isotope's tabulated quadrupole moment Q (Stone, IAEA, INDC(NDS)-0833, 2021). A site's number counts its element's sites in the structure's order.", "Our tests had no ²H, and no ¹⁴N in a molecule. Where water or a CH₃, NH₃ or NH₄ group turns, a measured coupling is an average, and can be far smaller.", "The remaining notes are on the crystal's structure and ground state.", "In a crystal of molecules, the gap in r²SCAN+rVV10 was typically 35 to 45% narrower than by G₀W₀ in our tests."], "caution": "The crystal's structure or ground state is in some doubt; see the notes after the results.", "structure": {"cell": {"a": 10.051, "b": 6.241, "c": 11.417, "beta": 104.91}, "sites": [["C", "2a", 0.1024, -0.0362, 0.4891], ["C", "2a", 0.1372, 0.1319, 0.4227], ["C", "2a", 0.1554, 0.2266, 0.9615], ["C", "2a", 0.1608, 0.9512, 0.6135], ["C", "2a", 0.2062, 0.4248, 0.9399], ["C", "2a", 0.2119, 0.1077, 0.0648], ["C", "2a", 0.2259, 0.2936, 0.4802], ["C", "2a", 0.2498, 0.4843, 0.4082], ["C", "2a", 0.2523, 0.1091, 0.6712], ["C", "2a", 0.283, 0.2812, 0.6053], ["C", "2a", 0.3191, 0.5, 0.0268], ["C", "2a", 0.324, 0.1898, 0.1512], ["C", "2a", 0.3784, 0.3878, 0.132], ["C", "2a", 0.3884, 0.0608, 0.2635], ["H", "2a", 0.03, 0.8429, 0.4435], ["H", "2a", 0.0936, 0.1391, 0.3253], ["H", "2a", 0.1355, 0.8188, 0.6654], ["H", "2a", 0.1622, 0.5138, 0.858], ["H", "2a", 0.1701, 0.9533, 0.0795], ["H", "2a", 0.2039, 0.4598, 0.3118], ["H", "2a", 0.2018, 0.627, 0.4344], ["H", "2a", 0.2991, 0.0994, 0.7678], ["H", "2a", 0.3512, 0.4069, 0.6516], ["H", "2a", 0.4015, 0.6753, 0.3729], ["H", "2a", 0.4452, 0.4106, 0.392], ["H", "2a", 0.4482, 0.567, 0.5149], ["H", "2a", 0.4684, 0.4512, 0.196], ["O", "2a", 0.008, 0.9505, 0.8792], ["O", "2a", 0.0212, 0.7581, 0.212], ["O", "2a", 0.3293, 0.7966, 0.909], ["O", "2a", 0.3488, 0.8728, 0.2675], ["O", "2a", 0.4791, 0.1574, 0.344], ["O", "2a", 0.4858, 0.7618, 0.0781], ["N", "2a", 0.0388, 0.139, 0.8697], ["N", "2a", 0.3828, 0.7007, 1.0032], ["N", "2a", 0.3978, 0.5375, 0.4241]], "relaxed_in": "r²SCAN+rVV10", "starting_structure": "a measured one from the Crystallography Open Database"}, "values": {"sites": {"C1": {"Vzz_1e21_V_per_m2": 3.13, "asymmetry": 0.07}, "C2": {"Vzz_1e21_V_per_m2": 2.85, "asymmetry": 0.19}, "C3": {"Vzz_1e21_V_per_m2": -2.88, "asymmetry": 0.69}, "C4": {"Vzz_1e21_V_per_m2": 3.03, "asymmetry": 0.14}, "C5": {"Vzz_1e21_V_per_m2": 3.5, "asymmetry": 0.25}, "C6": {"Vzz_1e21_V_per_m2": 3.94, "asymmetry": 0.23}, "C7": {"Vzz_1e21_V_per_m2": 2.57, "asymmetry": 0.51}, "C8": {"Vzz_1e21_V_per_m2": 3.56, "asymmetry": 0.29}, "C9": {"Vzz_1e21_V_per_m2": 3.18, "asymmetry": 0.06}, "C10": {"Vzz_1e21_V_per_m2": 2.96, "asymmetry": 0.08}, "C11": {"Vzz_1e21_V_per_m2": -2.92, "asymmetry": 0.62}, "C12": {"Vzz_1e21_V_per_m2": 2.79, "asymmetry": 0.07}, "C13": {"Vzz_1e21_V_per_m2": 4.01, "asymmetry": 0.24}, "C14": {"Vzz_1e21_V_per_m2": 3.42, "asymmetry": 0.18}, "H1": {"Vzz_1e21_V_per_m2": 2.84, "asymmetry": 0.05, "isotope": "2H", "quadrupole_coupling_size_MHz": 0.196, "highest_NQR_line_MHz": 0.15}, "H2": {"Vzz_1e21_V_per_m2": 2.85, "asymmetry": 0.07, "isotope": "2H", "quadrupole_coupling_size_MHz": 0.197, "highest_NQR_line_MHz": 0.151}, "H3": {"Vzz_1e21_V_per_m2": 2.9, "asymmetry": 0.05, "isotope": "2H", "quadrupole_coupling_size_MHz": 0.201, "highest_NQR_line_MHz": 0.153}, "H4": {"Vzz_1e21_V_per_m2": 2.87, "asymmetry": 0.02, "isotope": "2H", "quadrupole_coupling_size_MHz": 0.198, "highest_NQR_line_MHz": 0.15}, "H5": {"Vzz_1e21_V_per_m2": 2.85, "asymmetry": 0.01, "isotope": "2H", "quadrupole_coupling_size_MHz": 0.197, "highest_NQR_line_MHz": 0.148}, "H6": {"Vzz_1e21_V_per_m2": 2.68, "asymmetry": 0.08, "isotope": "2H", "quadrupole_coupling_size_MHz": 0.185, "highest_NQR_line_MHz": 0.143}, "H7": {"Vzz_1e21_V_per_m2": 2.69, "asymmetry": 0.07, "isotope": "2H", "quadrupole_coupling_size_MHz": 0.186, "highest_NQR_line_MHz": 0.143}, "H8": {"Vzz_1e21_V_per_m2": 2.84, "asymmetry": 0.04, "isotope": "2H", "quadrupole_coupling_size_MHz": 0.196, "highest_NQR_line_MHz": 0.149}, "H9": {"Vzz_1e21_V_per_m2": 2.78, "asymmetry": 0.07, "isotope": "2H", "quadrupole_coupling_size_MHz": 0.192, "highest_NQR_line_MHz": 0.148}, "H10": {"Vzz_1e21_V_per_m2": 2.26, "asymmetry": 0.02, "isotope": "2H", "quadrupole_coupling_size_MHz": 0.156, "highest_NQR_line_MHz": 0.118}, "H11": {"Vzz_1e21_V_per_m2": 2.49, "asymmetry": 0.02, "isotope": "2H", "quadrupole_coupling_size_MHz": 0.172, "highest_NQR_line_MHz": 0.13}, "H12": {"Vzz_1e21_V_per_m2": 2.19, "asymmetry": 0.03, "isotope": "2H", "quadrupole_coupling_size_MHz": 0.151, "highest_NQR_line_MHz": 0.115}, "H13": {"Vzz_1e21_V_per_m2": 2.84, "asymmetry": 0.02, "isotope": "2H", "quadrupole_coupling_size_MHz": 0.197, "highest_NQR_line_MHz": 0.148}, "O1": {"Vzz_1e21_V_per_m2": -22.2, "asymmetry": 0.66, "isotope": "17O", "quadrupole_coupling_size_MHz": 13.7, "highest_NQR_line_MHz": 3.85}, "O2": {"Vzz_1e21_V_per_m2": -22.6, "asymmetry": 0.61, "isotope": "17O", "quadrupole_coupling_size_MHz": 14.0, "highest_NQR_line_MHz": 3.95}, "O3": {"Vzz_1e21_V_per_m2": -22.3, "asymmetry": 0.66, "isotope": "17O", "quadrupole_coupling_size_MHz": 13.8, "highest_NQR_line_MHz": 3.86}, "O4": {"Vzz_1e21_V_per_m2": -13.0, "asymmetry": 0.41, "isotope": "17O", "quadrupole_coupling_size_MHz": 8.08, "highest_NQR_line_MHz": 2.35}, "O5": {"Vzz_1e21_V_per_m2": -12.1, "asymmetry": 0.69, "isotope": "17O", "quadrupole_coupling_size_MHz": 7.51, "highest_NQR_line_MHz": 2.09}, "O6": {"Vzz_1e21_V_per_m2": -22.5, "asymmetry": 0.61, "isotope": "17O", "quadrupole_coupling_size_MHz": 13.9, "highest_NQR_line_MHz": 3.94}, "N1": {"Vzz_1e21_V_per_m2": -2.3, "asymmetry": 0.05, "Vzz_axis": "at 61° to its shortest bond (to O)", "isotope": "14N", "quadrupole_coupling_size_MHz": 1.14, "highest_NQR_line_MHz": 0.866}, "N2": {"Vzz_1e21_V_per_m2": -2.22, "asymmetry": 0.14, "Vzz_axis": "at 62° to its shortest bond (to O)", "isotope": "14N", "quadrupole_coupling_size_MHz": 1.1, "highest_NQR_line_MHz": 0.86}, "N3": {"Vzz_1e21_V_per_m2": 2.92, "asymmetry": 0.15, "Vzz_axis": "towards a neighbouring C", "isotope": "14N", "quadrupole_coupling_size_MHz": 1.44, "highest_NQR_line_MHz": 1.14}}}, "ground_state": {"method": "r²SCAN+rVV10", "program": "dft", "energy_above_hull_meV_per_atom": 377, "magnetic_order": "none"}, "notes_on_the_results": {"notes": ["By Löwdin's projections, N1's p orbital along the axis of Vzz holds 1.13 electrons, and the two across it 1.06 each on average; N2's p orbital along the axis of Vzz holds 1.13 electrons, and the two across it 1.06 each on average; N3's p orbital along the axis of Vzz holds 1.26 electrons, and the two across it 1.42 each on average. These counts move charge from anions to cations, so they compare only between sites with like neighbours, and to about 0.03 electron. In our tests an imbalance of under 0.2 electron followed the gradient poorly.", "The remaining notes are on the crystal's structure and ground state.", "Its volume ends 9% smaller and its cell's a ends 8% shorter than in the measured structure from which it began. The calculation leaves out thermal and zero-point expansion."]}, "run_times": {"this_property": ["r²SCAN+rVV10 single point with electric field gradients (72 atoms, 60 k-points): 28 s on 16 vCPUs (AMD EPYC).", "r²SCAN+rVV10 single point (72 atoms, 60 k-points): 92 s on 16 vCPUs (Intel Xeon).", "Together these used 32 vCPU-minutes."]}}